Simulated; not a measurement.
{"formula": "NbS2I2", "space_group": "C2/m", "property": "relaxed structure and formation energy", "method": {"name": "r²SCAN+rVV10", "program": "dft", "known_error": "On layered crystals in our tests, it missed measured formation enthalpies by 0.08 eV per atom and volumes by 1.9% on average. Its competing phases and elements may have used any of our builds. Put on one zero, their energies agreed within 0.13 meV per atom in nine of ten, but about one magnetic run in fifty ended in another state."}, "notes": ["The values with spin–orbit coupling rest on a further run, with no atom moved. All the others leave it out.", "The hull is built from a list of measured and predicted phases of these elements, in the same method. Most of those were relaxed by a learned potential and then loosely by DFT, which in a few left the potential's cell as it was.", "In our tests the cohesive energies of 22 transition metals missed by 0.4 eV per atom on average, and a compound carries its elements' errors in proportion.", "A label such as S1 counts that element's sites, in the structure's order.", "The formation energy is relative to bcc Nb, orthorhombic S₈ and solid I₂.", "The gap in r²SCAN+rVV10 is typically 20 to 30% too narrow, by our tests."], "caution": "Some of these results are doubtful; see the notes after them.", "values": {"formation_energy_eV_per_atom": -0.778, "energy_above_hull_meV_per_atom": 0, "cohesive_energy_eV_per_atom": 3.94, "band_gap_eV": 1.51, "gap_is_direct": false, "least_direct_gap_eV": 1.62, "density_g_per_cm3": 4.71, "volume_Å3_per_atom": 28.98, "magnetic_order": "none", "formation_energy_with_spin_orbit_eV_per_atom": -0.769, "band_gap_with_spin_orbit_eV": 1.49, "least_direct_gap_with_spin_orbit_eV": 1.59, "dimensions_of_bonding": 2, "is_polar": false, "nearest_neighbours_Å": {"S–S": 2.02, "Nb–S": 2.48, "Nb–I": 2.96}, "neighbours": {"Nb": "4 S (2 at 2.48 and 2 at 2.49 Å), 1 Nb at 2.84 Å and 4 I (2 at 2.96 and 2 at 2.97 Å)", "S1": "1 S at 2.02 Å and 2 Nb at 2.49 Å", "S2": "1 S at 2.02 Å and 2 Nb at 2.48 Å", "I": "2 Nb at 2.96 and 2.97 Å (104° apart)"}, "lowest_mixture_of_other_formulas": [{"formula": "NbS2", "space_group": "P6_3/mmc", "share_of_atoms": 0.6, "formation_energy_eV_per_atom": -1.225, "structure_is_from": "the Materials Project"}, {"formula": "I2", "share_of_atoms": 0.4}]}, "structure": {"cell": {"a": 7.127, "b": 11.694, "c": 7.342, "beta": 108.71}, "sites": [["Nb", "4g", 0, 0.1216, 0], ["S", "4i", 0.1228, 0, 0.2932], ["S", "4i", 0.299, 0, 0.1261], ["I", "8j", 0.2422, 0.1979, 0.7618]], "relaxed_in": "r²SCAN+rVV10", "before_relaxation": {"source": "a calculated one, made by putting other elements into a structure from the Materials Project or the Crystallography Open Database and relaxing it with the learned potential PET-OMat", "space_group": "C2/m", "cell": {"a": 7.214, "b": 11.841, "c": 8.198, "beta": 107.55}, "sites": [["Nb", "4g", 0, 0.1224, 0], ["S", "4i", 0.1156, 0, 0.261], ["S", "4i", 0.293, 0, 0.1103], ["I", "8j", 0.2461, 0.1995, 0.7871]]}}, "notes_on_the_results": {"notes": ["DFT reaches this structure both by itself and after a learned potential has taken the relaxation's first steps. No distortion of lower symmetry was looked for, except any that an order of spins or orbitals brings, so the crystal may be unstable against one.", "Through its 4 S and 4 I, Nb shares a face with 1 Nb, and edges with 2 Nb.", "The strongest bonds, judged by their lengths, form layers, and the shortest contact between those is S–S at 3.96 Å.", "Another structure of this formula, one built by analogy with a form of NbS₂Br₂, in space group P-1, lies 1 meV per atom below the crystal, which counts as a tie, and has nearly the same volume.", "No moments survive from a start with parallel spins.", "The band gap is indirect, from a point near k = (0.02, 0.46, −0.5) to the zone-boundary point k = (0, 1, 0.5). At their nearest, the two edges' k-points lie 0.29 Å⁻¹ apart. The least direct gap lies at a point near k = (0, 0.84, 0.5). Here k is in the reciprocal axes of the conventional cell."]}, "run_times": {"relaxation_and_ground_state": ["r²SCAN+rVV10 single point, 3 runs (10 atoms): from 5 s (3×3×3 k-mesh) to 10 s (30 k-points, spin-polarised) on 4 vCPUs (AMD EPYC), summing to 23 s.", "r²SCAN+rVV10 relaxation, 3 runs (10 atoms): from 7 s (32 k-points, 8 steps) to 10 s (160 k-points, 2 steps) on 16 vCPUs (AMD EPYC), summing to 25 s.", "r²SCAN+rVV10 relaxation (10 atoms, 3×3×3 k-mesh, 5 steps): 27 s on 4 vCPUs (Intel Xeon).", "r²SCAN+rVV10 single point with band energies, 3 runs (10 atoms, 32 k-points): from 6 s (bands at 80 k-points) to 11 s (bands at 47 k-points) on 16 vCPUs, summing to 23 s.", "r²SCAN+rVV10+SOC single point with band energies (10 atoms, 3×3×3 k-mesh, bands at 11 k-points): 7 s on 16 vCPUs (AMD EPYC).", "Together these used 18 vCPU-minutes."]}}